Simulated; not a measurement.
{"formula": "SrAuZn2Sn", "space_group": "I4mm", "property": "plasma frequency and Fermi velocity", "method": {"name": "r²SCAN", "program": "The DFT code and BoltzTraP2 26.3.1", "known_error": "In our tests on 28 metals, its plasma frequencies missed the measured ones by 13% in the median and were mostly too high, most of all in the magnets Fe and FeSn, at 1.7 and 2.6 times the measured."}, "notes": ["BoltzTraP2 interpolated the bands from 180 irreducible k-points. The sums over the Fermi surface are at 300 K, without spin–orbit coupling. The plasma frequency is Drude's, unscreened. All electrons are taken to have one mean free path λ, which isn't calculated. Correlations that make electrons heavier are left out.", "The remaining notes are on the crystal's structure and ground state.", "r²SCAN puts grey tin, the reference for Sn, about 0.1 eV per atom too far below white tin, the metal (against the real difference in Mehl et al., arXiv:2010.07168). So a metal's formation energy can be about 0.1 eV too high for each Sn atom, as our fit to measured intermetallics also finds, with a wide scatter. That changes its energy above the hull only where elemental Sn is a competing phase."], "values": {"plasma_frequency_eV": 5.36, "rms_fermi_velocity_1e5_m_per_s": 8.89, "resistivity_times_mean_free_path_1e-16_ohm_m2": 15.8, "lowest_plasma_frequency_eV": 4.97, "highest_plasma_frequency_eV": 6.05, "resistivity_times_mean_free_path_along_best_axis_1e-16_ohm_m2": 14.5, "resistivity_times_mean_free_path_along_worst_axis_1e-16_ohm_m2": 16.6}, "structure": {"cell": {"a": 4.497, "c": 11.21}, "sites": [["Sr", "2a", 0, 0, 0], ["Au", "2a", 0, 0, 0.3787], ["Zn", "4b", 0, 0.5, 0.2598], ["Sn", "2a", 0, 0, 0.6233]], "relaxed_in": "r²SCAN", "starting_structure": "a calculated one from the Open Quantum Materials Database"}, "ground_state": {"method": "r²SCAN", "program": "dft", "energy_above_hull_meV_per_atom": 31, "magnetic_order": "none"}, "notes_on_the_results": {"notes": ["The plasma frequency is 4.97 eV in the ab plane and 6.05 along c, with a root mean square of 5.36. On their own k-mesh, these sums have 0.31 states per eV and atom at the Fermi level.", "The resistivity times λ is 16.6 × 10⁻¹⁶ Ω m² in the ab plane and 14.5 along c, with a harmonic mean of 15.8."]}, "run_times": {"this_property": ["r²SCAN single point with band energies, 3 runs (5 atoms, 400 k-points): from 18 s (bands at 89 k-points) to 33 s (bands at 320 k-points) on 4 vCPUs (AMD EPYC), summing to 76 s.", "BoltzTraP2, band interpolation and Boltzmann transport, 2 runs (5 atoms, 3 bands): 9 s (89 irreducible k-points) and 9 s (180 irreducible k-points) on 4 vCPUs (Intel Xeon).", "Together these used 6.3 vCPU-minutes."]}}